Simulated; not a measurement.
{"formula": "BaF2", "space_group": "Fm-3m", "property": "point defect", "of": {"defect": "interstitial Li"}, "method": {"name": "HSE06 supercell at one k-point, with the atoms held where r²SCAN left them after a search in PBEsol, and corrected for its size", "program": "VASP 6.6.1, with our DFT code for the band gap and the permittivities, and pydefect 0.10.1 for the correction", "known_error": "This sort of defect wasn't checked systematically, but donors' levels deeper than 0.1 eV were 0.3 eV from measured ones on average, and anion vacancies' 0.5 eV."}, "notes": ["Charges from +1 to −1 were calculated, in a supercell of 48 atoms whose images lie 10.7 Å apart. There, at one mean-value k-point, away from Γ, VASP relaxed six defect structures with PBEsol, and then, with r²SCAN, the best at each charge that the defect held. A relaxation stops, often at its first step in the second functional, once it is predicted to gain under 4 meV more in the first or 8 meV in the second, and that gain is counted. One that runs out of steps may have up to 50 meV left. The size correction (after Kumagai and Oba) uses a static permittivity of 7.7.", "The study in r²SCAN has these doubts. A charge more negative than 0 would be unusual for this defect, and isn't counted. Its last electrons may be trapped on the host's atoms beside it. Whether a charge more negative than 0 is stable isn't known, since that turns on an energy that this method can't give. The hybrid ran only on its structures, so a level beside a charge of −1 isn't settled here either.", "Only its likeliest places were calculated, so a lower one may have been missed. Only the nearest neighbours are listed, so longer bonds may be left out.", "The remaining notes are on the crystal's structure and ground state.", "The gap of a halide in r²SCAN is typically 25 to 35% too narrow, by our tests."], "caution": "Some of these results are doubtful; see the notes after them.", "structure": {"cell": {"a": 6.194}, "sites": [["Ba", "4a", 0, 0, 0], ["F", "8c", 0.25, 0.25, 0.25]], "relaxed_in": "r²SCAN", "starting_structure": "a measured one from the Crystallography Open Database"}, "values": {"host_band_gap_eV": 8.77, "stable_charges": [1, 0], "further_charges_may_be_stable": true, "transition_levels": [{"charges": "+1/0", "above_valence_band_eV": 7.81, "below_conduction_band_eV": 0.95}]}, "ground_state": {"method": "r²SCAN", "program": "our DFT code", "energy_above_hull_meV_per_atom": 0, "magnetic_order": "none"}, "notes_on_the_results": {"notes": ["VASP then ran HSE06 on three of the defect's structures and on the perfect cell, with the atoms held. Those are the states that were stable in r²SCAN or might become so, and the hybrid hasn't tested any other charge. The valence-band top is the perfect cell's highest level, moved by r²SCAN's step from its k-point to the true top, and the gap of 8.8 eV is HSE06's by our DFT code.", "As the Fermi level rises through the gap, the defect's charge goes from +1 to 0. (+1/0) lies 7.81 eV above the valence-band top and 0.95 eV below the conduction-band bottom. No negative state was found to be stable in the gap (though the crossing (0/−1) lies only 0.03 eV inside the conduction band).", "Counting from the valence-band top, the study from r²SCAN's energies, in the same gap, has (+1/0) at 7.73 eV; (0/−1) at 8.70 eV. Not all of that study's levels are settled.", "At a charge of +1, it has 4 F at 1.94 to 2.27 Å. At a charge of 0, with one unpaired electron and 47% of the atoms' spin on one Li and one Ba, it has 4 F at 2.04 to 2.11 Å.", "HSE06 often makes so wide a gap too narrow, by a few tenths of an eV or, in the widest, by over 2 eV, so levels may lie further from one edge or both than is given, and one just inside the true gap may be missed."]}, "run_times": {"this_property": ["Our DFT code, r²SCAN single point (3 atoms, 6×6×6 k-mesh): 4 s on 4 vCPUs (AMD EPYC).", "Our DFT code, HSE06 single point with band energies (3 atoms, 5×5×5 k-mesh, bands at 2 k-points): 8 s on 16 vCPUs (AMD EPYC).", "Our DFT code, r²SCAN single point with band energies (3 atoms, 7×7×7 k-mesh, bands at 4 k-points): 4 s on 4 vCPUs (AMD EPYC).", "Our DFT code, r²SCAN DFPT Γ-point phonons, permittivity and Born charges with their ground state (3 atoms, 6×6×6 k-mesh, further k-points of its own for the field's response): 9 s on 4 vCPUs (AMD EPYC).", "pydefect, finite-size charge corrections, 7 runs: 2 to 3 s each on 4 vCPUs, summing to 19 s.", "Its runs, timed or not, include those on the perfect crystal, and the semilocal search for the defect's structures."]}}